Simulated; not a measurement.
{"formula": "YInSnBr6", "space_group": "P312", "property": "effective masses", "method": {"name": "r²SCAN+rVV10 without spin–orbit coupling or phonons, as the bare bands' conductivity masses, averaged over each edge's carriers at 300 K", "program": "The DFT code and BoltzTraP2 26.3.1", "known_error": "In our tests against HSE06 with spin–orbit coupling, r²SCAN's mean masses were 8% off for the electrons of 12 semiconductors and 13% off for the holes of nine, which were mostly too light."}, "notes": ["A carrier's mass is the harmonic mean over directions.", "The distance to the next band is the least at one k-point, among the states within 0.1 eV of the edge.", "Spin–orbit coupling on its heavy atoms can change the masses markedly.", "Coordinates of k are in the reciprocal axes of the conventional cell.", "The remaining notes are on the crystal's structure and ground state.", "The gap of a halide in r²SCAN+rVV10 is typically 25 to 35% too narrow, by our tests.", "With spin–orbit coupling a gap in r²SCAN+rVV10 is usually too narrow, so it needn't be nearer the real one than the gap without."], "structure": {"cell": {"a": 7.464, "c": 6.734}, "sites": [["Y", "1a", 0, 0, 0], ["In", "1d", "1/3", "2/3", 0.5], ["Sn", "1e", "2/3", "1/3", 0], ["Br", "6l", 0.3166, 0.0241, 0.2416]], "relaxed_in": "r²SCAN+rVV10", "starting_structure": "a calculated one from the Alexandria database"}, "values": {"electron_mass_mₑ": 1.6, "electron_masses_by_direction_mₑ": {"in the ab plane": 2.0, "along c": 1.2}, "electron_density_of_states_mass_mₑ": 3.1, "effective_density_of_conduction_states_at_300_K_per_cm3": 1.4e+20, "conduction_bottom_at": "near k = (0.36, 0.28, 0.03)", "distance_to_the_next_conduction_band_eV": 0.0, "hole_mass_mₑ": 1.2, "hole_masses_by_direction_mₑ": {"in the ab plane": 0.98, "along c": 2.7}, "hole_density_of_states_mass_mₑ": 1.4, "effective_density_of_valence_states_at_300_K_per_cm3": 4.3e+19, "valence_top_at": "Γ", "distance_to_the_next_valence_band_eV": 1.08}, "ground_state": {"method": "r²SCAN+rVV10", "program": "dft", "energy_above_hull_meV_per_atom": 37, "magnetic_order": "none"}, "run_times": {"this_property": ["r²SCAN+rVV10 single point with band energies, 3 runs (9 atoms, 36 k-points): from 9 s (bands at 1 k-point) to 27 s (bands at 33 k-points) on 4 vCPUs (Intel Xeon), summing to 51 s.", "r²SCAN+rVV10 single point with band energies, 4 runs (9 atoms, 36 k-points): from 12 s (bands at 183 k-points) to 18 s (bands at 320 k-points) on 16 vCPUs (AMD EPYC), summing to 58 s.", "BoltzTraP2, band interpolation and Boltzmann transport (9 atoms, 6 bands, 443 irreducible k-points): 12 s on 4 vCPUs (Intel Xeon).", "Together these used 20 vCPU-minutes."]}}